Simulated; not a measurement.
{"formula": "HfZr3Ag2", "space_group": "P4mm", "property": "optical response and colour of a metal", "method": {"name": "r²SCAN", "program": "dft", "known_error": "In our tests on 21 metals, its reflectance near 633 nm missed the measured one by 4 percentage points in the median, but by 19 to 28 in copper, TiN and AuAl₂, and in an earlier test by 38 in VN."}, "notes": ["The spectrum is that of independent particles, without local fields or spin–orbit coupling. The free electrons' damping isn't calculated, but taken as 0.1 eV. The transitions between bands are smeared by 0.1 eV, and their lifetimes, which would smooth peaks and dips, are left out.", "A reflectance is a flat surface's at normal incidence, and the colour is that of its mirror reflection in daylight. They and ε are means over polarisations. The film is free-standing and has that mean ε, and the sunlight is AM1.5G. The sphere is far smaller than the wavelength, and a value for a range is a mean over photon energy. The dip is the lowest clear local minimum from 390 to 750 nm, and its place is only rough.", "r²SCAN puts the filled d bands of Ag too high, so any transitions from them begin too low, in a true metal by some tenths of an eV.", "The lowest plasmon is taken as the first energy at which ε₁ rises through zero with an ε₂ under 2, or under 5 if that zero is sharp. The strongest peak of energy loss can lie far higher. Over 8 eV ε₁ often grazes zero, so the plasmon can be many eV wide, and another zero could have counted. Its energy hasn't been tested against measurement."], "structure": {"cell": {"a": 3.251, "c": 11.978}, "sites": [["Hf", "1a", 0, 0, 0], ["Zr", "1a", 0, 0, 0.3237], ["Zr", "1b", 0.5, 0.5, 0.4997], ["Zr", "1b", 0.5, 0.5, 0.8285], ["Ag", "1a", 0, 0, 0.6635], ["Ag", "1b", 0.5, 0.5, 0.1566]], "relaxed_in": "r²SCAN", "starting_structure": "a guess, made by putting other elements into another crystal's structure, and relaxing or resizing it with learned potentials"}, "values": {"unscreened_plasma_energy_of_free_electrons_eV": 3.56, "polarisation_of_plasmon_and_onset": "none, as they are those of the mean ε", "lowest_plasmon_eV": 13.22, "interband_onset_eV": null, "reflectance_percent": {"450 nm": 61, "550 nm": 54, "633 nm": 57, "650 nm": 57}, "permittivity_at_633_nm": {"ε1": 1.3, "ε2": 25}, "dip_in_reflectance": {"wavelength_nm": 560, "reflectance_percent": 54}, "interband_ε2": {"0.5 eV": 37, "0.75 eV": 42, "1 eV": 32, "1.25 eV": 27, "1.5 eV": 31, "2 eV": 24, "3 eV": 15, "5 eV": 7.0}, "colour_CIELAB": {"L*": 79, "a*": 2, "b*": -4, "C*": 4}, "sunlight_absorbed_by_an_opaque_piece_percent": 42, "daylight_through_a_10_nm_film_percent": 19, "width_of_hyperbolic_range_eV": 0.0, "absorption_of_a_small_sphere_in_water_um2_per_um3": {"400 to 700 nm": 13, "700 to 1350 nm": 4.4}, "mean_interband_ε2_from_800_to_2500_nm": 34}, "ground_state": {"method": "r²SCAN", "program": "dft", "energy_above_hull_meV_per_atom": 0, "magnetic_order": "none"}, "notes_on_the_results": {"notes": ["The free electrons' plasma energy is 3.56 eV (3.5 across c and 3.6 along c). The mean ε₁ first rises through zero at 0.54 eV, but with an ε₂ of 46 that is too damped to count as a plasmon. The lowest zero that is sharp, or has little loss, is the plasmon at 13.22 eV.", "Up to 8 eV, the mean ε₂ of the transitions between bands has a local peak of 42 at 0.7 eV. It is already over 1 at 0.3 eV, the lowest energy that is looked at, so no onset is given. A clear window, in which it stays under 1 just above the plasmon, is looked for only where the plasmon lies under 5 eV.", "At 633 nm, by axis, ε is 3.0 + 27i across c and −2.1 + 21i along c.", "The absorption of a small sphere of it in water has no strong, clear peak between 0.5 and 5 eV, but rises to 71 μm² per μm³ by 5 eV. The sphere's plasmon needs ε₁ near −3.5 and a small ε₂.", "From 1.59 eV to 2.44 eV, ε₁ is negative for one polarisation and positive for another, and that is the widest of several such stretches. But to count as hyperbolic it has to be larger in size than ε₂ in both, and no such range is 0.05 eV wide. Within that stretch it comes nearest at 1.76 eV, where ε is 6.1 + 27i across c and −6.0 + 26i along c."]}, "run_times": {"this_property": ["r²SCAN single point with independent-particle optics (6 atoms, 484 k-points, 57 empty bands, k·p interpolation between the k-points): 20 min on 4 vCPUs (AMD EPYC)."]}}